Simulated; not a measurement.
{"formula": "YZnAl", "space_group": "P6_3/mmc", "property": "phonon spectrum", "method": {"name": "harmonic phonons by finite displacements in r²SCAN", "program": "Our DFT code for the forces and phonopy 4.13 for the interpolation, with our own scripts for the force constants and sums", "known_error": "In our tests of r²SCAN, 11 of 136 crystals with a measured structure had an imaginary mode, and in 7 crystals whose lowest mode was at 20i to 73i cm⁻¹, VASP's lay within 9 cm⁻¹ of it."}, "notes": ["The force constants are from frozen waves at 8 distinct wavevectors, on a superlattice that is at least 14 Å across.", "The electrons are smeared by 0.15 eV, which weakens any anomaly that comes from the Fermi surface.", "The zone's boundary is listed only where a wave doubles the cell.", "In a metal an imaginary mode can depend on the functional: in our test on a compound without moments, one of about 70i cm⁻¹ in r²SCAN was a real 75 in PBEsol.", "The k-points can move a metal's low modes far: in our tests a denser mesh raised one by half in one metal, and made a large imaginary one real in another.", "The dispersion's lines are in the reciprocal axes of the conventional cell, and run from Γ up to the wave that doubles the primitive cell. A point with * is interpolated, which is least sure for the lowest branches, and can make a real mode imaginary.", "A negative frequency is an imaginary one.", "The remaining notes are on the crystal's structure and ground state.", "A real form can lie above another if it is made at high pressure or temperature. DFT can also misrank two forms, as r²SCAN puts rutile above anatase, and hcp Co above bcc."], "caution": "Some of these results are doubtful; see the notes after them.", "structure": {"cell": {"a": 4.432, "c": 7.298}, "sites": [["Y", "2a", 0, 0, 0], ["Zn", "2c", "1/3", "2/3", 0.25], ["Al", "2d", "1/3", "2/3", 0.75]], "relaxed_in": "r²SCAN", "starting_structure": "a calculated one from the Materials Project"}, "values": {"has_imaginary_modes": true, "most_imaginary_frequency_cm-1": -120, "most_imaginary_at": "Γ", "highest_frequency_cm-1": 322, "optical_frequencies_at_gamma_cm-1": [-120, 80, 123, 123, 146, 146, 171, 171, 175, 182, 182, 302, 302, 304, 304], "frequencies_at_zone_boundary_cm-1": {"M": [-32, 46, 119, 122, 123, 129, 130, 131, 137, 142, 151, 173, 181, 192, 294, 303, 304, 307], "A": [63, 63, 80, 80, 80, 80, 128, 128, 164, 164, 164, 164, 195, 195, 306, 306, 306, 306], "L": [63, 63, 108, 108, 124, 124, 130, 130, 137, 137, 168, 168, 179, 179, 302, 302, 305, 305]}, "dispersion_cm-1": {"(ζ, 0, 0)": {"ζ = 0": [-120, 0, 0, 0, 80, 123, 123, 146, 146, 171, 171, 175, 182, 182, 302, 302, 304, 304], "ζ = 1/8*": [-103, 40, 40, 61, 70, 125, 129, 137, 145, 167, 168, 179, 180, 182, 301, 301, 305, 306], "ζ = 1/4": [-63, 47, 75, 80, 110, 128, 129, 139, 140, 158, 160, 172, 174, 189, 301, 301, 304, 308], "ζ = 3/8*": [-38, 42, 104, 111, 125, 128, 129, 134, 142, 145, 161, 167, 176, 192, 297, 302, 304, 308], "ζ = 1/2": [-32, 46, 119, 122, 123, 129, 130, 131, 137, 142, 151, 173, 181, 192, 294, 303, 304, 307]}, "(ζ, ζ, 0)": {"ζ = 0": [-120, 0, 0, 0, 80, 123, 123, 146, 146, 171, 171, 175, 182, 182, 302, 302, 304, 304], "ζ = 1/6*": [-51, 38, 83, 91, 121, 125, 134, 139, 141, 156, 157, 172, 172, 189, 295, 301, 307, 310], "ζ = 1/4": [-13, 24, 106, 119, 123, 124, 137, 139, 142, 147, 169, 169, 173, 187, 288, 292, 310, 317], "ζ = 1/3*": [20, 20, 114, 114, 126, 126, 135, 135, 146, 147, 175, 175, 179, 179, 286, 286, 310, 322], "ζ = 1/2": [-32, 46, 119, 122, 123, 129, 130, 131, 137, 142, 151, 173, 181, 192, 294, 303, 304, 307]}, "(0, 0, ζ)": {"ζ = 0": [-120, 0, 0, 0, 80, 123, 123, 146, 146, 171, 171, 175, 182, 182, 302, 302, 304, 304], "ζ = 1/8*": [-107, 22, 22, 24, 79, 119, 119, 149, 149, 171, 171, 171, 183, 187, 303, 303, 304, 304], "ζ = 1/4*": [-61, 43, 43, 49, 77, 109, 109, 154, 154, 163, 169, 169, 186, 194, 304, 304, 305, 305], "ζ = 3/8*": [44, 63, 63, 72, 91, 96, 96, 150, 159, 159, 167, 167, 191, 197, 306, 306, 306, 306], "ζ = 1/2": [63, 63, 80, 80, 80, 80, 128, 128, 164, 164, 164, 164, 195, 195, 306, 306, 306, 306]}}, "density_of_states": {"bin_width_cm-1": 20, "percent_of_modes": [0, 2, 6, 3, 3, 11, 17, 13, 15, 6, 0, 0, 0, 0, 7, 15, 0], "percent_imaginary": 1.9}, "mean_frequency_cm-1": null, "zero_point_energy_meV_per_atom": null, "vibrational_entropy_J_per_K_mol_atoms": null, "isochoric_heat_capacity_J_per_K_mol_atoms": null}, "ground_state": {"method": "r²SCAN", "program": "our DFT code", "energy_above_hull_meV_per_atom": 9, "magnetic_order": "none"}, "notes_on_the_results": {"notes": ["The imaginary modes weren't calculated again with more k-points, although too few can make one where the bands are steep.", "There are imaginary modes at 4 of the 8 wavevectors that were calculated. The lowest calculated mode is 120i cm⁻¹ at Γ. It has 50% of its kinetic energy on Zn and 45% on Al, and moves the atoms mostly along c. Al moves furthest. So the crystal, as calculated, would distort at 0 K, unless zero-point motion prevents it. Heat can make such a structure stable, which harmonic phonons can't show.", "The sums over the modes don't count as values, since they need every mode to be real. With every imaginary mode, which is 1.9% of all, taken as a real one of the same size, the sums over the zone give a mean frequency of 166 cm⁻¹, a zero-point energy of 30.9 meV per atom, and at 298 K an entropy of 34.9 and a heat capacity of 23.4 J/(K·mol of atoms). The lowest gap in the spectrum runs from 197 to 286 cm⁻¹.", "The remaining notes are on the crystal's structure and ground state.", "The crystal lies 9 meV per atom above another structure of this formula, one built by analogy with a form of HoRhAl, in space group Pnma."]}, "run_times": {"this_property": ["Our DFT code, r²SCAN single point (6 atoms, 1,152 k-points): 15 s on 4 vCPUs (AMD EPYC).", "Our DFT code, r²SCAN single point, 27 runs: from 19 s (6 atoms, 1,152 k-points) to 90 s (24 atoms, 288 k-points) on 16 vCPUs (AMD EPYC), summing to 22 min.", "phonopy, phonon spectrum and thermal properties from given force constants (6 atoms): 2 s on 4 vCPUs (AMD EPYC).", "phonopy, phonon density of states from given force constants (6 atoms): 2 s on 4 vCPUs (AMD EPYC).", "phonopy, phonon dispersion from given force constants (6 atoms): 2 s on 4 vCPUs (AMD EPYC).", "Together these used 6.0 vCPU-hours."]}}